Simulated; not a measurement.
{"formula": "NbCoP", "space_group": "Pnma", "property": "surface energy and work function", "of": {"face": "(1 0 0)", "termination": "Nb, with Co at 0.74 Å beneath it as cut"}, "method": {"name": "r²SCAN on a slab", "program": "dft"}, "notes": ["The cut breaks 24.1 Nb–Co (2.75 to 2.84 Å), 16.1 Nb–Nb (3.00 to 3.24 Å), 16.1 Nb–P (2.60 Å), 8.0 Co–Co (2.66 Å) and 8.0 Co–P (2.25 Å) bonds per nm², for the two new faces together.", "The slab is bare and stoichiometric. A learned potential (PET-OMat) chose its cut and starting positions, from which r²SCAN relaxed it.", "The remaining notes are on the crystal's structure and ground state.", "r²SCAN can give a metal moments that are too large, or that the real one lacks, and can choose the wrong order."], "caution": "Some of these results are doubtful; see the notes after them.", "values": {"surface_energy_J_per_m2": null, "work_function_eV": null}, "structure": {"cell": {"a": 6.11, "b": 3.578, "c": 6.951}, "sites": [["Nb", "4c", 0.0218, 0.25, 0.1724], ["Co", "4c", 0.1436, 0.25, 0.5644], ["P", "4c", 0.2803, 0.25, 0.881]], "relaxed_in": "r²SCAN", "starting_structure": "a calculated one from the Materials Project", "slab": {"atoms": 24, "thickness_A": 12.2, "surface_cell": {"a": 3.58, "b": 6.95, "gamma": 90.0}}}, "ground_state": {"method": "r²SCAN", "program": "dft", "energy_above_hull_meV_per_atom": 0, "magnetic_order": "ferromagnetic"}, "notes_on_the_results": {"notes": ["The slab, or the cell that it's set against, may not have kept the crystal's state of spins and orbitals. So its figures are unreliable, and none is given as a value."], "on_the_method": {"known_error": "None applies, since it gives no value."}}, "run_times": {"this_property": ["The learned potential PET-OMat, first guess at the structure, which DFT may not use (12 atoms): 8 s on 4 vCPUs (AMD EPYC).", "The learned potential PET-OMat, screening and relaxations of candidate slabs, 3 runs (at most 96 atoms): from 51 s (1 face) to 2.5 min (13 faces) on 16 vCPUs, summing to 4.5 min.", "r²SCAN relaxation in a fixed cell, 4 runs (spin-polarised, cell with vacuum): from 1.9 min (24 atoms, 66 k-points, 5 steps) to 3.4 min (60 atoms, 24 k-points, 6 steps) on 16 vCPUs (AMD EPYC), summing to 10 min.", "r²SCAN single point, 6 runs (spin-polarised): from 38 s (12 atoms, 1,408 k-points) to 3.2 min (60 atoms, 48 k-points, cell with vacuum) on 16 vCPUs (AMD EPYC), summing to 9.4 min.", "Together these used 6.5 vCPU-hours.", "These runs were for 3 cuts of its faces together."]}}